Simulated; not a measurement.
{"formula": "Cs2ZrCl6", "space_group": "Fm-3m", "property": "lattice thermal conductivity", "of": {"temperature_K": 300}, "method": {"name": "the phonons' Boltzmann equation with three-phonon, four-phonon and isotope scattering, and wave-like tunnelling between branches, on forces from r²SCAN+rVV10", "program": "The DFT code, phono3py 4.13 and FourPhonon 1.3, with our own scripts for the force constants", "known_error": "In our test of r²SCAN near 300 K on 7 crystals with such strongly damped phonons, it was typically a factor of 1.4 from the measured value, and mostly too low."}, "notes": ["The conductivity is a mean over directions, for the perfect lattice as it is at 0 K, whether or not that survives to this temperature.", "The force constants were fitted to the forces in 56 randomly displaced supercells, with Born charges found by perturbation theory with r²SCAN.", "The strongest bonds set the cubic forces' share, which says little of a loosely held atom.", "The carriers' medians are weighted by the heat that each mode carries, and that of the free path needn't be the product of the other two. These medians follow whichever modes still carry the heat, so more scattering can raise them.", "Branches are counted from the lowest at each wavevector.", "The phonons' mesh has 1,331 wavevectors, and a listed mode's share of the heat is that of all its equivalent wavevectors together. The modes nearest Γ also stand for the longer waves that the mesh misses, so their shares, and those of the lowest frequencies, depend on the mesh. The four-phonon rates are sampled at random, so the lifetime and share of a mode that is scattered mostly that way can be far off.", "Tunnelling between branches is in the conductivity, and is left out of the shares of the heat and of the medians.", "Wavevectors q are in the reciprocal axes of the conventional cell.", "The remaining notes are on the crystal's structure and ground state.", "The gap of a halide in r²SCAN+rVV10 is typically 25 to 35% too narrow, by our tests."], "caution": "Some of these results are doubtful; see the notes after them.", "values": {"conductivity_W_per_m_K": 0.61, "isotopically_pure_conductivity_W_per_m_K": 0.62, "conductivity_in_100_nm_grains_W_per_m_K": 0.52, "frequency_below_which_heat_is_carried_in_100_nm_grains_cm-1": {"50%": 30, "90%": 107}, "percent_of_heat_by_the_lowest_three_branches_in_100_nm_grains": 76, "lattice_thermal_diffusivity_mm2_per_s": 0.47, "isochoric_heat_capacity_MJ_per_m3_K": 1.29, "heat_carriers": {"median_free_path_nm": 10, "median_speed_km_per_s": 1.5, "median_lifetime_ps": 5.5, "percent_of_heat_capacity_that_carries_half_the_heat": 1.3}, "frequency_below_which_heat_is_carried_cm-1": {"50%": 26, "90%": 76}, "percent_of_heat_by_frequency_cm-1": {"0 to 50": 80, "50 to 100": 11, "100 to 150": 1, "150 to 200": 1, "200 to 250": 0, "250 to 300": 1, "300 to 350": 7}, "percent_of_heat_by_branch": {"1": 25, "2": 23, "3": 32, "4": 1, "5": 1, "6": 6, "7 to 27": 13}, "modes_that_carry_the_most_heat": [{"branch": 3, "at": "q = (1/11, 1/11, 1/11)", "equivalent_wavevectors": 8, "frequency_cm-1": 15, "speed_km_per_s": 2.9, "lifetime_ps": 26, "percent_of_heat": 7.1}, {"branch": 3, "at": "q = (2/11, 0, 0)", "equivalent_wavevectors": 6, "frequency_cm-1": 15, "speed_km_per_s": 2.5, "lifetime_ps": 38, "percent_of_heat": 5.7}, {"branch": 3, "at": "q = (3/11, 1/11, 1/11)", "equivalent_wavevectors": 24, "frequency_cm-1": 26, "speed_km_per_s": 2.6, "lifetime_ps": 7.3, "percent_of_heat": 3.5}, {"branch": 3, "at": "q = (2/11, 2/11, 0)", "equivalent_wavevectors": 12, "frequency_cm-1": 23, "speed_km_per_s": 2.6, "lifetime_ps": 11, "percent_of_heat": 3.0}, {"branch": 1, "at": "q = (1/11, 1/11, 1/11)", "equivalent_wavevectors": 8, "frequency_cm-1": 7, "speed_km_per_s": 1.4, "lifetime_ps": 45, "percent_of_heat": 2.9}, {"branch": 2, "at": "q = (1/11, 1/11, 1/11)", "equivalent_wavevectors": 8, "frequency_cm-1": 7, "speed_km_per_s": 1.4, "lifetime_ps": 45, "percent_of_heat": 2.9}, {"branch": 1, "at": "q = (3/11, 1/11, 1/11)", "equivalent_wavevectors": 24, "frequency_cm-1": 15, "speed_km_per_s": 1.6, "lifetime_ps": 15, "percent_of_heat": 2.8}, {"branch": 2, "at": "q = (3/11, 1/11, 1/11)", "equivalent_wavevectors": 24, "frequency_cm-1": 16, "speed_km_per_s": 1.6, "lifetime_ps": 12, "percent_of_heat": 2.0}], "heat_capacity_weighted_anharmonic_linewidth_percent_of_frequency": 6.0, "cubic_forces_at_classical_thermal_displacements_percent_of_harmonic": 23, "four_phonon_percent_of_heat_carrying_phonons_scattering": 16, "tunnelling_percent_of_conductivity": 18}, "structure": {"cell": {"a": 10.312}, "sites": [["Cs", "8c", 0.25, 0.25, 0.25], ["Zr", "4a", 0, 0, 0], ["Cl", "24e", 0.24, 0, 0]], "relaxed_in": "r²SCAN+rVV10", "starting_structure": "a measured one from the Crystallography Open Database"}, "ground_state": {"method": "r²SCAN+rVV10", "program": "dft", "energy_above_hull_meV_per_atom": 0, "magnetic_order": "none"}, "notes_on_the_results": {"notes": ["The conductivity would be 20% higher without four-phonon scattering, and 1% lower in the relaxation-time approximation.", "Our own correction for the longest sound waves, which phono3py's mesh samples poorly, gives 9% of the conductivity.", "The grains' walls are taken to scatter every phonon. The conductivity in grains includes 0.11 W/(m K) of tunnelling, which was calculated again with the walls' scattering added to the modes' widths.", "Tunnelling isn't calculated again for the mean values without four-phonon scattering and with one isotope of each element, but is held at 0.11 W/(m K).", "By the fitted force constants, the lowest optical mode at Γ is 55 cm⁻¹, with 99% of its kinetic energy on Cs; and the lowest mode of the waves that double the cell, at L, is 30 cm⁻¹, moving the atoms mostly across the wavevector, with 48% of its kinetic energy on Cs, 33% on Cl and 19% on Zr. Under 40 cm⁻¹ the fit can be off by tens of cm⁻¹, and can hide a weak instability. A mode can be low because its atoms are heavy, so these shares needn't show which atom is held most loosely.", "At 300 K its phonons are strongly damped. Heat then also shifts their frequencies, which is left out, and can change the value by a third or more.", "A separate calculation of its harmonic spectrum, by frozen waves, found no imaginary mode at its own wavevectors."]}, "run_times": {"this_property": ["Drawing of randomly displaced supercells: 1 s on 4 vCPUs (AMD EPYC).", "r²SCAN+rVV10 single point, 40 runs: from 11 s (27 atoms, 4 k-points) to 18 s (36 atoms, 4 k-points) on 4 vCPUs (AMD EPYC), summing to 9.4 min.", "r²SCAN+rVV10 single point, 20 runs: from 5 s (27 atoms, 9 k-points) to 13 s (45 atoms, 2×2×2 k-mesh) on 16 vCPUs (AMD EPYC), summing to 2.8 min.", "r²SCAN DFPT permittivity and Born charges with their ground state (9 atoms, 4×4×4 k-mesh, further k-points of its own for the field's response): 18 s on 4 vCPUs (AMD EPYC).", "phono3py and FourPhonon, phonon Boltzmann transport with three-phonon scattering and randomly sampled four-phonon processes, after a fit of force constants to given forces (9 atoms, 1,331 three-phonon q-points): 74 s on 16 vCPUs (AMD EPYC).", "Together these used 1.7 vCPU-hours."]}}